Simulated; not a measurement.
{"what": "Modifying a surface, as before an etch: N replaced by O, on bare TiN(100)", "coverage": "6 exchanges in the cell, which is 8.4 per nm², or 3/4 for each (1×1) cell of the unreconstructed face", "series": "The coverage changes, through 1, 2, 4, 6 and 8 in the cell.", "method": "Plane-wave PAW DFT in our DFT code, with a smooth cutoff centred on 570 eV, a shifted 4×4 mesh, a dipole correction, and Gaussian smearing of 0.2 eV, extrapolated to zero. Slabs and gases were relaxed in r²SCAN+rVV10. RPBE and rev-vdW-DF2 are single points on the r²SCAN+rVV10 structures and lattice, and of those only rev-vdW-DF2 has dispersion. The cell keeps the untreated lattice, so a modified layer can be strained. Energies have no zero-point, thermal or spin–orbit terms, and none is a barrier. Each slab's energy had a search for lower electronic states, spin-polarised ones included. Each gas is the lowest of a few shapes, in each functional's own lowest spin, which needn't be the measured ground state.", "starting_surface": "Ti₃₂N₃₂, over 71.4 Å². The slab was cut from the bulk crystal, with 4 atomic layers. The lowest 2 are held at the bulk's places.", "search": "Basin hopping with short anneals, on the learned potentials PET-MAD-XS and PET-MAD-S (1.6), which have no spin, tried 9,242 structures, with the added atoms on the surface, in its bonds and beneath it. The lowest structures on like materials were also tried here, first on a learned potential. The surface's own atoms could move, but none was added or lost beyond the exchange, which fixes only the net composition. A structure didn't count if a molecule had come off, if two like added atoms had bonded, if one lay among the held atoms, or if it stood over 6 Å above the starting top. DFT calculated 16 of them and relaxed 2, with PET-MAD-S choosing the optimiser's steps. DFT ranked them without spin, apart from the few that had a search for lower states, and then tried 5 of the others again with spin. The lowest in this cell needn't be the real surface's form, nor one that it can reach.", "known_errors": "This surface's values haven't been checked against measurements. On elemental metals, r²SCAN+rVV10 overbound 14 measured adatoms by a mean 12% of their bonds (0.41 eV), and RPBE erred by 5%. Against nine measured enthalpies of reactions among main-group gases, the bare electronic energies were off by a mean 2% (0.16 eV) in r²SCAN+rVV10, 8% in RPBE, 5% in rev-vdW-DF2 and 2% in HSE06. Against four of tungsten's fluorides, which also lack spin–orbit coupling, r²SCAN+rVV10 overbound by a mean 7% (0.9 eV). Removal energies haven't been checked against measurements, and aren't etch rates. They can jump by several eV between coverages, with how well the hole heals. Of about 1,600 whose remaining atoms another calculation also reached, a fifth were over 10% lower with the rest in its lowest known form. RPBE's removal energies can be far below the others'. In one test each on Si, TiN and HfO₂, relaxing the slabs in RPBE at its own volume raised them by 1, 5 and 19% (up to 0.65 eV), which closed under a fifth of that difference. A second search, twice as hard and from another seed, ended over 0.05 eV a cell above or below the first in 3 of 78 plain overlayers, and in 33 of 76 rebuilt layers. Those 33 differed by a median 3% of the mean reaction energy (0.04 eV), and four by over 10%. On the same structures and one k-point, VASP differed from our DFT code by a mean 0.7% in both 173 reaction energies (0.01 eV) and 100 removal energies (0.03 eV). We relaxed six structures on this face again in r²SCAN+rVV10, on a slab with two more free layers. That raised their mean reaction energies by 1 to 5% (0.05 to 0.13 eV), and moved their changes of the work function by at most 4%.", "lowest_structure_in_r²SCAN+rVV10": "The added atoms lie on the surface, and break none of its back bonds.", "reaction_energies_eV (negative is downhill)": [{"reaction": "N(surface) + H₂O(g) + 1/2 H₂(g) → O(surface) + NH₃(g)", "mean_from_the_starting_surface": {"r²SCAN+rVV10": -0.29, "RPBE": -0.22, "rev-vdW-DF2": -0.28}, "methods_on_its_sign": "they agree", "mean_from_4_to_6_in_the_cell": {"r²SCAN+rVV10": 0.03, "RPBE": 0.11, "rev-vdW-DF2": 0.03}}, {"reaction": "N(surface) + 1/2 O₂(g) → O(surface) + 1/2 N₂(g)", "mean_from_the_starting_surface": {"r²SCAN+rVV10": -1.77, "RPBE": -1.78, "rev-vdW-DF2": -1.86}, "methods_on_its_sign": "they agree"}], "taking_off_an_atom": {"about": "The energy to take one atom of the surface into the gas, alone or with ligands from within 5 Å. PET-MAD-S ranked up to 12 unlike atoms that have enough within that reach, mostly with only their own and the nearest others, and DFT relaxed what the easiest of those left behind. That had no further search, so each value is an upper bound on its reaction's energy in this cell. A lone atom was taken from a modified site. Bonds and moves are net changes, since a like atom can drop into the hole. Only these products were tried.", "from_this_surface": [{"leaves_as": "Ti(g)", "its_unpaired_electrons_in_r²SCAN+rVV10": 4, "energy_eV": {"r²SCAN+rVV10": 6.13, "RPBE": 5.64, "rev-vdW-DF2": 6.81}, "methods_on_the_sign": "they agree", "bonds_cut": {"Ti–N": 2, "Ti–O": 3}, "atoms_tried": 1, "largest_move_of_the_rest_Å": 0.19}, {"leaves_as": "TiO₂(g)", "its_unpaired_electrons_in_r²SCAN+rVV10": 0, "energy_eV": {"r²SCAN+rVV10": 10.16, "RPBE": 7.61, "rev-vdW-DF2": 9.66}, "methods_on_the_sign": "they agree", "bonds_cut": {"Ti–O": 9, "Ti–N": 2}, "its_ligands": "It had 2 of its 2 ligands already.", "atoms_tried": 1, "largest_move_of_the_rest_Å": 0.2, "doubts": ["Some of these results are doubtful; see the notes after them."], "notes_on_the_results": {"doubts": ["It's magnetic in r²SCAN+rVV10 (1.2 μB over all atoms) but hardly or not at all in RPBE, so that may be r²SCAN's known excess of magnetism."]}}, {"leaves_as": "NO(g)", "its_unpaired_electrons_in_r²SCAN+rVV10": 1, "energy_eV": {"r²SCAN+rVV10": 9.93, "RPBE": 7.89, "rev-vdW-DF2": 9.46}, "methods_on_the_sign": "they agree", "bonds_cut": {"Ti–N": 6, "Ti–O": 5}, "its_ligands": "It had none of its 1 ligand, and took 1 from other atoms.", "atoms_tried": 2, "largest_move_of_the_rest_Å": 0.1}], "from_the_starting_surface": [{"leaves_as": "Ti(g)", "its_unpaired_electrons_in_r²SCAN+rVV10": 4, "energy_eV": {"r²SCAN+rVV10": 8.52, "RPBE": 8.07, "rev-vdW-DF2": 9.17}, "methods_on_the_sign": "they agree", "bonds_cut": {"Ti–N": 5}, "atoms_tried": 1, "largest_move_of_the_rest_Å": 0.13}]}, "the_modified_layer": {"about": "All in r²SCAN+rVV10, as means over each group. For the surface's own atoms, two numbers are the values before and after the modification. Bonds are judged by distance. A back bond joins two of the starting surface's atoms, other than H and terminal groups, and counts as broken once it's 25% longer or another atom has gone into it. ICOHP (more negative for a stronger covalent bond, and not a bond energy) and the bond order ICOBI come from our DFT code's own, still provisional projection, and compare only between bonds of the same elements. Bader's charges are left out where their basins are in doubt. Löwdin's depend on the projection, and show only trends.", "added_atoms": [{"atoms": "6 O, bonded to 5 Ti", "height_over_those_Å": 0.58, "Bader_charge_e": -1.46, "Löwdin_charge_e": -0.83, "O–Ti": {"length_Å": 2.176, "range_Å": [2.12, 2.24], "ICOHP_eV": -2.51, "ICOBI": 0.34}}], "lowest_and_highest_added_atom_over_the_starting_top_Å": [-0.02, 0.03], "mean_distance_to_the_nearest_like_added_atom_Å": {"O": 2.99}, "the_surface's_atoms": [{"atoms": "6 Ti, bonded to 1 O of the added atoms", "rise_Å": -0.05, "Bader_charge_e": [1.78, 1.76], "change_of_Löwdin_charge_e": -0.01, "back_bonds_an_atom": {"before": 6.0, "kept": 5.0, "lost_in_the_exchange": 1.0}, "kept_back_bonds": {"to": "N", "length_Å": [2.11, 2.099], "ICOHP_eV": [-3.11, -3.23], "ICOBI": [0.426, 0.451]}}, {"atoms": "8 Ti, bonded to 3 O of the added atoms", "rise_Å": 0.0, "Bader_charge_e": [1.84, 1.69], "change_of_Löwdin_charge_e": -0.05, "back_bonds_an_atom": {"before": 5.0, "kept": 2.0, "lost_in_the_exchange": 3.0}, "kept_back_bonds": {"to": "N", "length_Å": [2.054, 2.006], "ICOHP_eV": [-3.7, -3.98], "ICOBI": [0.619, 0.656]}}], "broken_back_bonds_in_the_cell": 0}, "levels_eV": {"work_function_before_and_after": {"r²SCAN+rVV10": [2.8, 2.43], "RPBE": [2.63, 2.19], "rev-vdW-DF2": [3.19, 2.83]}, "its_change": {"r²SCAN+rVV10": -0.37, "RPBE": -0.44, "rev-vdW-DF2": -0.35}}, "other_structures": {"others_that_r²SCAN+rVV10_relaxed_to_within_0.01_to_0.2_eV_a_cell": 1, "some_with_other_sites_or_bonds (which needn't be the next lowest)": [{"r²SCAN+rVV10_energy_above_this_one_eV_a_cell": 0.18, "added_atoms": "5 O bonded to 5 Ti; 1 O bonded to 6 Ti, with at least one of those over 0.6 Å above it. Broken bonds of the surface's own: 0."}]}, "structure": {"about": "Relaxed in r²SCAN+rVV10, in Cartesian Å, and without its 32 deepest atoms.", "cell": [[8.449, 0.0, 0.0], [0.0, 8.449, 0.0], [0.0, 0.0, 26.0]], "added": ["O 4.22 6.34 8.41", "O 8.45 2.11 8.41", "O 4.22 2.11 8.41", "O 8.45 6.34 8.41", "O 2.11 4.22 8.37", "O 6.34 8.45 8.37"], "others": ["N 2.11 8.45 8.57", "N 6.34 4.22 8.57", "Ti 8.33 4.22 8.23", "Ti 0.12 8.45 8.23", "Ti 2.11 1.99 8.23", "Ti 4.10 8.45 8.23", "Ti 4.35 4.22 8.23", "Ti 2.11 6.46 8.23", "Ti 6.34 2.23 8.23", "Ti 6.34 6.21 8.23", "Ti 6.34 4.22 6.32", "Ti 2.11 8.45 6.32", "N 8.44 8.45 6.24", "N 4.21 4.22 6.24", "N 0.01 4.22 6.24", "N 2.11 6.33 6.24", "N 2.11 2.12 6.24", "N 4.23 8.45 6.24", "N 6.34 2.10 6.24", "N 6.34 6.35 6.24", "Ti 8.45 2.11 6.17", "Ti 4.22 2.11 6.17", "Ti 4.22 6.34 6.17", "Ti 8.45 6.34 6.17", "Ti 2.11 4.22 6.15", "Ti 6.34 8.45 6.15"]}, "run_times": ["r²SCAN+rVV10 relaxation of the starting surface in our DFT code, with other functionals' single points (64 atoms): 906 s on 16 vCPUs (AMD EPYC).", "r²SCAN+rVV10 relaxations of a gas in our DFT code, with other functionals' single points, 8 runs (1 to 4 atoms): 29 to 800 s each on 8 vCPUs (AMD EPYC).", "relaxations with the treatment undone, on the learned potential PET-MAD-S (1.6): 45 s on 32 vCPUs (AMD EPYC).", "r²SCAN+rVV10 relaxations of the surfaces that products leave behind, in our DFT code, with other functionals' single points, 2 runs (61 to 63 atoms): 399 to 2,526 s each on 32 vCPUs (AMD EPYC).", "basin hopping on the learned potentials PET-MAD-XS and PET-MAD-S (1.6), 2 runs (64 atoms): 662 to 793 s each on 16 vCPUs (AMD EPYC, Intel Xeon).", "r²SCAN+rVV10 relaxations of a coverage's candidates in our DFT code, with other functionals' single points, 2 runs (64 atoms): 1,337 to 1,662 s each on 32 vCPUs (Intel Xeon).", "relaxations with a learned potential, and not DFT (64 atoms): 1 s on one shared H100."]}